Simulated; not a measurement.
{"formula": "SrMg2Cu2Ge2", "space_group": "R-3m", "property": "plasma frequency and Fermi velocity", "method": {"name": "r²SCAN", "program": "The DFT code and BoltzTraP2 26.3.1", "known_error": "In our tests on 28 metals, its plasma frequencies missed the measured ones by 13% in the median and were mostly too high, most of all in the magnets Fe and FeSn, at 1.7 and 2.6 times the measured."}, "notes": ["BoltzTraP2 interpolated the bands from 438 irreducible k-points. The sums over the Fermi surface are at 300 K, without spin–orbit coupling. The plasma frequency is Drude's, unscreened. All electrons are taken to have one mean free path λ, which isn't calculated. Correlations that make electrons heavier are left out."], "structure": {"cell": {"a": 4.292, "c": 25.754}, "sites": [["Sr", "3a", 0, 0, 0], ["Mg", "6c", 0, 0, 0.1348], ["Cu", "6c", 0, 0, 0.4259], ["Ge", "6c", 0, 0, 0.2477]], "relaxed_in": "r²SCAN", "starting_structure": "a calculated one from the Alexandria database"}, "values": {"plasma_frequency_eV": 3.68, "rms_fermi_velocity_1e5_m_per_s": 6.78, "resistivity_times_mean_free_path_1e-16_ohm_m2": 25.2, "lowest_plasma_frequency_eV": 2.84, "highest_plasma_frequency_eV": 4.04, "resistivity_times_mean_free_path_along_best_axis_1e-16_ohm_m2": 21.5, "resistivity_times_mean_free_path_along_worst_axis_1e-16_ohm_m2": 38.6}, "ground_state": {"method": "r²SCAN", "program": "dft", "energy_above_hull_meV_per_atom": 16, "magnetic_order": "none"}, "notes_on_the_results": {"notes": ["The plasma frequency is 4.04 eV in the ab plane and 2.84 along c, with a root mean square of 3.68. On their own k-mesh, these sums have 0.22 states per eV and atom at the Fermi level.", "The resistivity times λ is 21.5 × 10⁻¹⁶ Ω m² in the ab plane and 38.6 along c, with a harmonic mean of 25.2."]}, "run_times": {"this_property": ["r²SCAN single point with band energies, 2 runs (7 atoms, 392 k-points): 12 s (bands at 66 k-points) and 19 s (bands at 169 k-points) on 4 vCPUs (AMD EPYC).", "r²SCAN single point with band energies, 3 runs (7 atoms, 392 k-points): from 11 s (bands at 438 k-points) to 12 s (bands at 320 k-points) on 16 vCPUs (AMD EPYC), summing to 34 s.", "BoltzTraP2, band interpolation and Boltzmann transport, 3 runs (7 atoms, 5 bands): from 6 s (66 irreducible k-points) to 12 s (438 irreducible k-points) on 4 vCPUs, summing to 27 s.", "Together these used 13 vCPU-minutes."]}}